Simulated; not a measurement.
{"formula": "La2PdAs", "space_group": "Cmcm", "property": "optical response and colour of a metal", "method": {"name": "r²SCAN+rVV10", "program": "dft", "known_error": "In our tests on 21 metals, its reflectance near 633 nm missed the measured one by 4 percentage points in the median, but by 19 to 28 in copper, TiN and AuAl₂, and in an earlier test by 38 in VN."}, "notes": ["The spectrum is that of independent particles, without local fields or spin–orbit coupling. The free electrons' damping isn't calculated, but taken as 0.1 eV. The transitions between bands are smeared by 0.1 eV, and their lifetimes, which would smooth peaks and dips, are left out.", "A reflectance is a flat surface's at normal incidence, and the colour is that of its mirror reflection in daylight. They and ε are means over polarisations. The film is free-standing and has that mean ε, and the sunlight is AM1.5G. The sphere is far smaller than the wavelength, and a value for a range is a mean over photon energy. The dip is the lowest clear local minimum from 390 to 750 nm, and its place is only rough.", "r²SCAN+rVV10 misplaces the f levels of La, so the transitions from or to them are unreliable.", "The lowest plasmon is taken as the first energy at which ε₁ rises through zero with an ε₂ under 2, or under 5 if that zero is sharp. The strongest peak of energy loss can lie far higher. Over 8 eV ε₁ often grazes zero, so the plasmon can be many eV wide, and another zero could have counted. Its energy hasn't been tested against measurement."], "structure": {"cell": {"a": 4.178, "b": 24.14, "c": 4.387}, "sites": [["La", "4c", 0, 0.0642, 0.25], ["La", "4c", 0, 0.3134, 0.25], ["Pd", "4c", 0, 0.4615, 0.25], ["As", "4c", 0, 0.1872, 0.25]], "relaxed_in": "r²SCAN+rVV10", "starting_structure": "a calculated one from the Alexandria database"}, "values": {"unscreened_plasma_energy_of_free_electrons_eV": 3.01, "least_unscreened_plasma_energy_over_polarisations_eV": 1.18, "polarisation_of_plasmon_and_onset": "along c", "lowest_plasmon_eV": 10.88, "interband_onset_eV": null, "reflectance_percent": {"450 nm": 37, "550 nm": 40, "633 nm": 37, "650 nm": 38}, "permittivity_at_633_nm": {"ε1": 5.1, "ε2": 10}, "dip_in_reflectance": {"wavelength_nm": 480, "reflectance_percent": 36}, "interband_ε2": {"0.5 eV": 27, "0.75 eV": 15, "1 eV": 11, "1.25 eV": 14, "1.5 eV": 15, "2 eV": 10, "3 eV": 10, "5 eV": 7.7}, "colour_CIELAB": {"L*": 68, "a*": -1, "b*": 3, "C*": 3}, "sunlight_absorbed_by_an_opaque_piece_percent": 56, "daylight_through_a_10_nm_film_percent": 38, "width_of_hyperbolic_range_eV": 0.0, "absorption_of_a_small_sphere_in_water_um2_per_um3": {"400 to 700 nm": 16, "700 to 1350 nm": 7.7}, "mean_interband_ε2_from_800_to_2500_nm": 15}, "ground_state": {"method": "r²SCAN+rVV10", "program": "dft", "energy_above_hull_meV_per_atom": 59, "magnetic_order": "none"}, "notes_on_the_results": {"notes": ["The free electrons' plasma energy is 3.01 eV (3.4 along a, 1.2 along b and 3.8 along c). The plasmon is given for light polarised along c, where the crystal conducts best. That polarisation's ε₁ first rises through zero at 1.12 eV, but with an ε₂ of 11 that is too damped to count as a plasmon. The lowest zero that is sharp, or has little loss, is the plasmon at 10.88 eV.", "Up to 8 eV, the mean ε₂ of the transitions between bands has a local peak of 16 at 1.5 eV. For light polarised along c, the ε₂ of the transitions between bands is already over 1 at 0.3 eV, the lowest energy that is looked at, so no onset is given. A clear window, in which it stays under 1 just above the plasmon, is looked for only where the plasmon lies under 5 eV.", "At 633 nm, depending on the polarisation, it reflects 36% along a, 39% along b and 38% along c, a contrast of 3 points.", "The absorption of a small sphere of it in water has no strong, clear peak between 0.5 and 5 eV, but rises to 60 μm² per μm³ by 5 eV. The sphere's plasmon needs ε₁ near −3.5 and a small ε₂.", "From 0.3 eV, the lowest energy that is looked at, to 1.11 eV, ε₁ is negative for one polarisation and positive for another, and that is the widest of several such stretches. But to count as hyperbolic it has to be larger in size than ε₂ in both, and no such range is 0.05 eV wide. Within that stretch it comes nearest at 0.83 eV, where ε is −5.6 + 16i along a, 9.5 + 12i along b and −13 + 15i along c."]}, "run_times": {"this_property": ["r²SCAN+rVV10 single point with independent-particle optics (8 atoms, 384 k-points, 192-point k-mesh for the optics, 175 bands, k·p interpolation between the k-points): 2.9 min on 4 vCPUs (AMD EPYC)."]}}